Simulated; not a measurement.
{"material": "amorphous SiO₂/largely crystalline HfO₂ with an oxide layer of 50% Dy and 50% Sn", "family": "dipole layers between amorphous silica and largely crystalline hafnia", "design": {"dopant": "Sn", "codopant": "Dy", "share": 50}, "added_cations_1e14_per_cm2": {"Dy": 3.63, "Sn": 3.63}, "method": "Learned potentials made this structure. NEP89 quenched the two films, and PET-MAD relaxed them, and then, with every mass set to 25 u, melted the middle of the stack at 5000 K, held it at 3200 K for 4.5 ps, cooled it to 1400 K in 9 ps and then to 100 K, and relaxed it. r²SCAN in our DFT code at 500 eV (PAW, Γ point, dipole correction) then relaxed it for up to 12 steps, towards 0.12 eV/Å. Atoms tagged 0 stayed where the potentials put them, and those tagged 2 moved as one body. The undoped stacks' and crystalline oxides' values were calculated beforehand in our DFT code, with the same PAW files. A threshold shift is the vacuum step of a blank, which is the same stack with a layer of HfO₂, less this stack's. The learned potential is poor for open 4f shells, so it melted Y in place of Dy, and only the DFT relaxation tells the two apart. There Dy is trivalent, with its 4f electrons held in the core, so their levels are left out of the gap.", "check_against_measurements": "This method missed its check: for six elements, differences between mean shifts were 0.32 V off, where 0.25 was allowed and predicting no change gives 0.44. That supports a large change's direction, and not its size. The other quantities are unchecked. Measured with Dy alone, in other stacks: about −0.25 V from a 1 nm cap, of which an unknown share reached the interface (Van Elshocht et al., Journal of Vacuum Science and Technology B 27, 209, 2009). No measured shift was compared for Sn.", "limits": "There is no silicon channel, gate metal or fixed charge, and the layer was put at the interface by hand. The potentials have no explicit long-range electrostatics. PET-MAD's energies favour large dipoles more than r²SCAN's do, so it probably exaggerates differences between layers. The slab's free faces can set its gap. The melt's height is fixed by an assumed volume for each oxide, which the added thickness mostly repeats.", "note": "This is one small glass. Its step scatters from glass to glass by 0.6 to 1.2 V, depending on the layer, so only the mean of many is a prediction. A state's shares are as our DFT code divides it among the atoms, and another division would give other shares.", "caution": "Some of these results are doubtful; see the notes after them.", "zero_of_the_shifts": "The blank only adds HfO₂ to HfO₂, which should shift nothing, yet its vacuum step lies 0.26 ± 0.05 V from that of the stack with no layer, for an unknown cause. So the zero of these shifts is unsure by about that much, and those from the blank were mostly more negative than the measured ones. This layer's mean shift is negative from the blank and positive from the stack with no layer, so the calculation doesn't show which way it moves a threshold.", "threshold_shift_of_all_cells_V": {"mean": -0.231, "standard_error": 0.069, "cells": 121, "mean_from_the_stack_with_no_layer": 0.03}, "r2SCAN": {"vacuum_step_hafnia_less_silica_eV": -0.756, "slab_gap_eV": 2.484, "highest_filled_state_shares": {"Si": 0.02, "O": 0.95, "Hf": 0.02, "Dy": 0.01, "Sn": 0.0}, "lowest_empty_state_shares": {"Si": 0.04, "O": 0.58, "Hf": 0.02, "Dy": 0.02, "Sn": 0.34}, "threshold_shift_V": -0.617, "largest_force_left_eV_per_angstrom": 0.921, "dopants": {"Dy": {"effective_coordination_number": 5.29, "oxygen_bond_angstrom": 2.297, "share_of_its_oxygens_on_Si": 0.38, "share_of_its_oxygens_on_Hf": 0.67}, "Sn": {"effective_coordination_number": 4.58, "oxygen_bond_angstrom": 2.005, "share_of_its_oxygens_on_Si": 0.6, "share_of_its_oxygens_on_Hf": 0.2}}, "Si_O_Si_bridges": 40, "oxygens_on_one_Si": 16, "O_O_bonds": 0}, "structure_from_the_learned_potentials": {"cell_angstrom": [10.5, 10.5, 29.0], "elements": "Si Si Si O Si O Si O O O O Si Si Si Si O O Si O Si Si O O Si O Si O O Si O O Si O Si O Si Si O Si Si Si O O O O O O O O Si O O O O Si O O O O O O O O O O O O O O O O O O Hf Hf O O O O O O O O O Hf O O O O O O O O Hf O O O Hf O Hf O O Hf O Hf Hf Hf O O O Hf O O Hf Hf O O Hf O O Hf Hf O O O Hf Hf O O Hf Hf O Hf O O O O Hf Hf O O Hf O O Dy O O O O Dy Dy Sn O O O Dy Sn O O O O Sn O O Sn O", "tags": "1011110001110111010111011010011010000100011100000101010010010000010101112111121121112221222121112212112211222222221122221121211112112121121212211111111111111111111111", "positions_angstrom": [[0.436, 9.279, 11.505], [4.583, 10.281, 6.084], [4.373, 6.282, 10.465], [9.479, 9.822, 11.916], [9.495, 4.942, 14.199], [8.283, 4.086, 10.081], [7.96, 3.932, 8.47], [3.571, 0.845, 5.327], [2.392, 4.998, 7.589], [3.159, 0.404, 9.703], [5.708, 6.822, 9.624], [6.693, 3.953, 15.546], [2.43, 1.911, 5.844], [2.791, 0.835, 11.221], [4.417, 3.07, 10.446], [2.937, 2.494, 10.963], [4.439, 0.126, 7.687], [10.499, 10.454, 15.509], [9.932, 1.533, 7.343], [8.532, 5.207, 11.261], [8.198, 10.414, 11.106], [4.66, 7.044, 11.856], [4.771, 2.489, 8.865], [1.008, 6.968, 13.655], [5.454, 2.638, 11.583], [3.667, 1.329, 8.489], [3.037, 6.706, 9.706], [2.744, 3.464, 5.415], [8.448, 7.494, 6.641], [7.166, 5.81, 11.877], [3.82, 0.433, 12.392], [3.612, 7.319, 6.372], [3.423, 2.565, 14.504], [7.721, 10.218, 5.903], [0.664, 5.128, 5.723], [2.115, 6.365, 8.42], [6.062, 6.389, 8.11], [0.123, 4.37, 15.164], [2.249, 4.91, 5.964], [8.604, 1.15, 8.196], [9.87, 1.815, 5.739], [4.383, 4.68, 10.427], [0.244, 8.633, 10.006], [9.138, 6.545, 10.474], [9.361, 3.34, 5.402], [0.924, 1.578, 5.274], [7.606, 2.42, 8.012], [9.434, 7.773, 7.919], [8.337, 8.736, 5.601], [10.051, 7.323, 9.365], [4.711, 6.505, 7.25], [7.261, 9.118, 10.687], [7.852, 10.403, 7.516], [7.46, 0.854, 12.162], [9.651, 4.77, 6.145], [9.295, 4.494, 7.718], [0.641, 6.213, 8.978], [6.132, 10.405, 5.558], [3.072, 6.178, 5.315], [9.347, 4.584, 12.555], [4.128, 8.732, 5.785], [7.008, 7.414, 7.335], [8.808, 6.131, 5.811], [6.715, 4.896, 8.1], [2.352, 7.602, 7.381], [9.844, 6.605, 14.096], [8.712, 0.802, 5.16], [1.385, 0.09, 11.472], [2.51, 1.845, 7.471], [8.744, 0.716, 9.757], [3.72, 9.501, 15.804], [9.002, 10.162, 14.843], [8.634, 1.779, 23.767], [2.978, 6.933, 19.618], [8.313, 0.146, 19.739], [7.296, 8.865, 19.963], [6.604, 8.652, 16.415], [8.603, 3.53, 21.812], [1.679, 7.208, 17.879], [9.797, 1.789, 20.231], [0.949, 8.765, 23.84], [4.522, 0.217, 18.099], [6.756, 7.071, 18.451], [1.837, 10.428, 18.042], [4.758, 5.267, 22.297], [8.637, 8.771, 23.776], [8.601, 0.018, 21.82], [7.02, 0.08, 18.159], [5.878, 3.521, 22.0], [3.388, 1.772, 23.779], [8.606, 7.029, 21.811], [4.58, 1.735, 20.152], [0.633, 7.024, 22.011], [3.166, 3.398, 19.57], [4.282, 7.212, 18.026], [9.64, 5.381, 20.222], [3.389, 8.762, 23.767], [7.347, 7.02, 23.393], [2.069, 5.101, 19.367], [10.013, 5.275, 22.298], [7.276, 4.829, 19.139], [9.983, 3.421, 18.182], [7.342, 3.525, 23.393], [3.354, 7.001, 21.819], [8.415, 7.024, 19.628], [3.174, 10.493, 19.657], [10.014, 8.77, 22.31], [3.348, 0.024, 21.822], [3.349, 3.512, 21.813], [3.387, 5.258, 23.773], [10.014, 1.773, 22.305], [0.947, 1.773, 23.835], [0.944, 5.273, 23.831], [7.345, 0.022, 23.401], [5.884, 8.904, 18.458], [8.057, 4.728, 14.981], [0.626, 3.523, 22.014], [2.098, 0.019, 23.41], [6.198, 8.768, 23.824], [0.627, 0.02, 22.027], [8.723, 3.612, 19.702], [5.573, 5.437, 18.253], [6.192, 5.272, 23.822], [2.002, 1.719, 19.952], [8.634, 5.279, 23.764], [2.998, 7.53, 16.231], [5.875, 1.802, 18.304], [6.794, 2.712, 16.62], [7.325, 2.026, 19.678], [2.097, 7.015, 23.404], [0.441, 8.774, 18.457], [1.997, 8.723, 19.919], [4.757, 1.772, 22.303], [9.798, 8.597, 20.182], [6.195, 1.778, 23.826], [2.123, 2.868, 17.686], [9.767, 0.016, 18.461], [4.765, 8.766, 22.3], [0.536, 1.661, 18.445], [5.873, 0.022, 22.016], [1.97, 5.749, 13.281], [2.098, 3.519, 23.402], [5.879, 7.017, 22.002], [4.508, 5.391, 20.107], [2.585, 1.04, 15.919], [5.919, 0.497, 14.439], [5.846, 5.135, 16.273], [10.455, 9.101, 16.438], [0.244, 1.31, 16.392], [3.761, 4.995, 14.361], [8.644, 8.046, 15.769], [5.41, 8.986, 14.86], [9.386, 7.333, 17.895], [4.43, 7.167, 14.805], [0.891, 8.086, 12.476], [1.029, 4.799, 17.175], [6.577, 7.676, 11.842], [4.708, 3.515, 18.249], [1.27, 0.032, 14.555], [1.491, 7.647, 15.016], [2.884, 5.464, 16.195], [7.955, 1.302, 14.111], [4.558, 8.855, 20.112], [5.839, 3.55, 14.198], [4.889, 1.868, 13.344], [6.902, 8.31, 13.676]]}, "structure_after_r2SCAN": {"cell_angstrom": [10.5, 10.5, 29.0], "elements": "Si Si Si O Si O Si O O O O Si Si Si Si O O Si O Si Si O O Si O Si O O Si O O Si O Si O Si Si O Si Si Si O O O O O O O O Si O O O O Si O O O O O O O O O O O O O O O O O O Hf Hf O O O O O O O O O Hf O O O O O O O O Hf O O O Hf O Hf O O Hf O Hf Hf Hf O O O Hf O O Hf Hf O O Hf O O Hf Hf O O O Hf Hf O O Hf Hf O Hf O O O O Hf Hf O O Hf O O Dy O O O O Dy Dy Sn O O O Dy Sn O O O O Sn O O Sn O", "tags": "1011110001110111010111011010011010000100011100000101010010010000010101112111121121112221222121112212112211222222221122221121211112112121121212211111111111111111111111", "positions_angstrom": [[0.437, 9.469, 11.346], [4.583, 10.281, 6.084], [4.392, 6.353, 10.455], [9.448, 9.781, 11.865], [9.7, 5.24, 13.938], [8.286, 4.152, 10.063], [7.96, 3.932, 8.47], [3.571, 0.845, 5.327], [2.392, 4.998, 7.589], [3.15, 0.459, 9.727], [5.746, 6.878, 9.622], [7.024, 4.144, 15.126], [2.43, 1.911, 5.844], [2.728, 0.974, 11.194], [4.428, 3.151, 10.353], [2.968, 2.616, 10.957], [4.439, 0.126, 7.687], [10.696, 10.976, 15.177], [9.932, 1.533, 7.343], [8.564, 5.306, 11.179], [8.205, 10.572, 11.163], [4.725, 7.097, 11.847], [4.771, 2.489, 8.865], [1.135, 7.2, 13.368], [5.562, 2.655, 11.365], [3.667, 1.329, 8.489], [3.059, 6.74, 9.687], [2.744, 3.464, 5.415], [8.448, 7.494, 6.641], [7.225, 5.89, 11.888], [3.762, 0.545, 12.361], [3.612, 7.319, 6.372], [3.84, 2.969, 14.328], [7.721, 10.218, 5.903], [0.664, 5.128, 5.723], [2.115, 6.365, 8.42], [6.062, 6.389, 8.11], [0.332, 4.712, 14.9], [2.249, 4.91, 5.964], [8.604, 1.15, 8.196], [9.87, 1.815, 5.739], [4.426, 4.75, 10.412], [0.252, 8.776, 9.878], [9.085, 6.7, 10.423], [9.361, 3.34, 5.402], [0.924, 1.578, 5.274], [7.606, 2.42, 8.012], [9.434, 7.773, 7.919], [8.337, 8.736, 5.601], [10.083, 7.407, 9.339], [4.711, 6.505, 7.25], [7.091, 9.412, 10.765], [7.852, 10.403, 7.516], [7.707, 1.164, 12.24], [9.651, 4.77, 6.145], [9.295, 4.494, 7.718], [0.658, 6.255, 9.04], [6.132, 10.405, 5.558], [3.072, 6.178, 5.315], [9.497, 4.709, 12.386], [4.128, 8.732, 5.785], [7.008, 7.414, 7.335], [8.808, 6.131, 5.811], [6.715, 4.896, 8.1], [2.352, 7.602, 7.381], [9.964, 6.879, 13.707], [8.712, 0.802, 5.16], [1.248, 0.368, 11.352], [2.51, 1.845, 7.471], [8.758, 0.787, 9.776], [3.839, 9.762, 15.543], [9.122, 10.834, 14.618], [8.69, 2.195, 23.366], [3.061, 7.334, 19.268], [8.386, 0.503, 19.354], [7.358, 9.231, 19.595], [6.797, 8.871, 16.171], [8.66, 3.946, 21.411], [1.727, 7.589, 17.553], [9.835, 2.19, 19.814], [1.005, 9.181, 23.439], [4.504, 0.727, 17.686], [6.803, 7.192, 18.329], [1.897, 10.845, 17.66], [4.814, 5.683, 21.896], [8.693, 9.187, 23.375], [8.657, 0.434, 21.419], [6.983, 0.445, 17.841], [5.934, 3.937, 21.599], [3.444, 2.188, 23.378], [8.663, 7.445, 21.41], [4.645, 2.161, 19.772], [0.69, 7.44, 21.61], [3.197, 3.81, 19.196], [4.383, 7.619, 17.656], [9.459, 5.764, 19.752], [3.445, 9.178, 23.366], [7.404, 7.436, 22.992], [2.093, 5.526, 19.081], [10.07, 5.691, 21.897], [7.112, 4.544, 18.177], [10.035, 3.84, 17.823], [7.398, 3.941, 22.992], [3.411, 7.417, 21.418], [8.559, 7.54, 19.277], [3.224, 10.899, 19.287], [10.07, 9.186, 21.909], [3.404, 0.44, 21.421], [3.405, 3.928, 21.412], [3.443, 5.674, 23.372], [10.07, 2.189, 21.904], [1.003, 2.189, 23.434], [1.0, 5.689, 23.43], [7.401, 0.438, 23.0], [5.973, 9.153, 18.142], [8.272, 5.115, 14.75], [0.682, 3.939, 21.613], [2.155, 0.435, 23.009], [6.254, 9.184, 23.423], [0.683, 0.436, 21.626], [8.68, 3.931, 19.271], [5.556, 5.656, 17.717], [6.249, 5.688, 23.421], [2.06, 2.113, 19.59], [8.69, 5.695, 23.362], [3.055, 7.878, 15.967], [5.909, 2.196, 18.122], [7.342, 2.752, 15.997], [7.354, 2.281, 19.498], [2.153, 7.431, 23.002], [0.532, 9.237, 18.046], [2.064, 9.14, 19.515], [4.813, 2.188, 21.902], [9.875, 9.089, 19.763], [6.251, 2.194, 23.425], [2.15, 3.317, 17.376], [9.806, 0.444, 18.003], [4.821, 9.182, 21.899], [0.578, 2.101, 18.098], [5.929, 0.438, 21.615], [2.084, 5.986, 12.974], [2.154, 3.935, 23.0], [5.936, 7.433, 21.601], [4.584, 5.704, 19.61], [2.822, 1.4, 15.793], [5.937, 0.673, 14.303], [5.849, 5.091, 15.644], [10.608, 9.56, 15.996], [0.435, 1.819, 16.043], [3.823, 5.324, 14.134], [8.853, 8.401, 15.388], [5.531, 9.15, 14.669], [9.446, 7.811, 17.462], [4.534, 7.415, 14.586], [1.126, 8.368, 12.262], [1.088, 5.241, 16.925], [6.649, 7.754, 11.725], [4.639, 3.78, 17.733], [1.51, 0.496, 14.282], [1.52, 7.817, 14.781], [3.059, 5.791, 16.02], [7.739, 1.585, 14.225], [4.611, 9.263, 19.709], [6.702, 3.293, 13.708], [4.948, 1.975, 13.074], [7.052, 8.497, 13.519]]}, "notes_on_the_results": {"known_limit": "Where our DFT code holds a lanthanide's 4f shell in the core, it uses pslibrary's PAW files with an added f projector. That projector was set by agreement with VASP, so a repeat in VASP isn't wholly independent. "}, "run_times": ["melt and quench of 2 cells with the learned potential PET-MAD, 64 runs (166 atoms): 2,540 to 7,335 s each on 4 vCPUs (AMD EPYC, Intel Xeon).", "r²SCAN relaxation in our DFT code, 127 runs (166 atoms): 110 to 2,167 s each on 16 vCPUs (AMD EPYC, Intel Xeon).", "HSE06 single point in our DFT code, 3 runs (166 atoms): 571 to 743 s each on 16 vCPUs (AMD EPYC)."]}